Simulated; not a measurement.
{"formula": "CaCu6O8", "space_group": "Fm-3m", "property": "electric field gradients and quadrupole couplings", "method": {"name": "r²SCAN", "program": "dft", "known_error": "In our tests on 74 crystals, none a known magnet or with a U, 83 quadrupole couplings lay typically 10% from the measured ones, but small ones can be far off, and in four salts with nearly degenerate d orbitals Fe's Mössbauer splittings were mostly 1.6 to 3 times too large."}, "notes": ["The gradients are for atoms at rest. Vzz is the tensor's principal value of largest size. A coupling is the size of eQVzz/h, for the isotope's tabulated quadrupole moment Q (Stone, IAEA, INDC(NDS)-0833, 2021).", "The remaining notes are on the crystal's structure and ground state.", "Without a U, r²SCAN can turn an insulating oxide or halide with moments into a metal.", "r²SCAN can give a metal moments that are too large, or that the real one lacks, and can choose the wrong order."], "caution": "Some of these results are doubtful; see the notes after them.", "structure": {"cell": {"a": 9.156}, "sites": [["Ca", "4a", 0, 0, 0], ["Cu", "24d", 0, 0.25, 0.25], ["O", "32f", 0.1458, 0.1458, 0.1458]], "relaxed_in": "r²SCAN", "starting_structure": "a calculated one from the Materials Project"}, "values": {"sites": {"Ca": {"Vzz_1e21_V_per_m2": 0.36, "asymmetry": 0.79, "isotope": "43Ca", "quadrupole_coupling_size_MHz": 0.357, "highest_NQR_line_MHz": 0.071}, "Cu": {"Vzz_1e21_V_per_m2": -1.76, "asymmetry": 0.63, "isotope": "63Cu", "quadrupole_coupling_size_MHz": 9.35, "highest_NQR_line_MHz": 4.98}, "O": {"Vzz_1e21_V_per_m2": -15.0, "asymmetry": 0.17, "isotope": "17O", "quadrupole_coupling_size_MHz": 9.28, "highest_NQR_line_MHz": 2.77}}}, "ground_state": {"method": "r²SCAN", "program": "dft", "energy_above_hull_meV_per_atom": 78, "magnetic_order": "ferrimagnetic", "kind_of_order_is_decided_in_this_method": false}, "notes_on_the_results": {"notes": ["By Löwdin's projections, Cu's d orbitals hold 9.26 electrons, and dxy + dx²−y² − (dxz + dyz)/2 − dz² is −0.53, with z along the axis of Vzz. These counts move charge from anions to cations, so they compare only between sites with like neighbours, and to about 0.03 electron. A positive imbalance makes Vzz more positive, but uneven p orbitals, which aren't counted, often outweigh it.", "At Ca and O, a coarser mesh of k-points may change the gradient by up to a quarter, or by 0.04 × 10²¹ V/m² where it is small.", "The gradients are those of the magnetic state, whose order, uneven filling of the orbitals or slight distortion can give a site a gradient or an asymmetry that the structure's symmetry forbids. Where it makes a site's atoms differ, the largest is given. Vzz runs from −1.76 to +1.27 at Cu and from −15.0 to −14.4 at O. An NQR line leaves out the hyperfine field of that order, which would split it.", "The remaining notes are on the crystal's structure and ground state.", "The magnetic order is undecided, since the lowest states are too close to rank with confidence.", "In its magnetic order, a distortion strains the crystal by up to 0.5% and shifts atoms by up to 0.03 Å, which is averaged out in the structure that is given."]}, "run_times": {"this_property": ["r²SCAN single point with electric field gradients, 2 runs (15 atoms, spin-polarised): 60 s (8×8×8 k-mesh) and 91 s (10×10×10 k-mesh) on 16 vCPUs (AMD EPYC).", "r²SCAN single point (15 atoms, 8×8×8 k-mesh, spin-polarised): 68 s on 16 vCPUs (AMD EPYC).", "Together these used 58 vCPU-minutes."]}}